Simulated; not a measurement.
{"material": "amorphous Si₆₈B₁₇Al₉Ba₆ oxynitride with 21% N", "family": "silicate glasses and oxynitrides", "design": {"base": "Si", "second": "Al", "second_percent": 9, "third": "Ba", "third_percent": 6, "fourth": "B", "fourth_percent": 17, "nitrogen": 21}, "nominal_atomic_percent": {"Al": 3.41, "B": 6.44, "Ba": 2.27, "N": 13.04, "O": 49.05, "Si": 25.78}, "method": "One cell of this glass, which learned potentials quenched from the melt and DFT then relaxed. One cell's values scatter about the glass's. Springs kept the hot anions from pairing. So fast a quench leaves more disorder than a real glass has, and the composition may really crystallise or unmix. VASP then calculated the cells in r²SCAN+rVV10 at one k-point, without spin. A learned potential proposes how the ions follow a strain or a field, and directions in which it slides are pinned. That can leave one cell's modulus a fifth too high. The moduli are Voigt's averages, an upper bound. Neighbours are counted within 1.32 times the cation's usual distance to its three nearest anions, and their means are over the cations. The mean bond length averages each kind of bond's median. The formation energy is from the elements' crystals and molecules, with no correction. The electrons' responses are plain r²SCAN's. The spectrum is of independent electrons on a finer mesh, with the empty bands raised by HSE06's shift. Tauc's line is fitted where α is 30,000 to 200,000 per cm, and no gap is given where it ends well below the cells' lowest transitions. The index is at 633 nm, from ε∞ in a finite field, with that spectrum's dispersion.", "check_against_measurements": {"summary": "Against measurements on dense films and bulk glasses of oxides and oxynitrides, this method's mean error, and its root-mean-square error in a change, were: density 1% low and 5% (45 cases); Young's modulus 18% low and 21% (29 cases); index 1% high and 3% (34 cases); dielectric constant κ 3% low and 37% (76 cases); Tauc gap 13% low and 23% (31 cases, and 1 with no value). Over amorphous materials of all sorts, they were 1% high and 2% for 50 bond lengths, and 1% high and 13% for 53 coordination numbers. No formation energy or thermal conductivity was compared.", "properties": {"density": {"bar": "met", "least_change_taken_as_resolved": "12%"}, "Young's modulus": {"bar": "missed, with an error in a change of 21% (23% among films), against a bar of 11% and 64% for predicting no change", "least_change_taken_as_resolved": "26%"}, "refractive index": {"bar": "missed, with an error in a change of 4.1% among films, against a bar of 3.5% and 19% for predicting no change", "least_change_taken_as_resolved": "7%"}, "dielectric constant κ": {"bar": "missed, with an error in a change of 37% (45% among films), against a bar of 15% and 90% for predicting no change", "least_change_taken_as_resolved": "57%"}, "Tauc gap": {"bar": "missed, with an error in a change of 23%, against a bar of 9% and 39% for predicting no change", "least_change_taken_as_resolved": "26%"}, "mean bond length": {"bar": "missed, with an error in a change of 2.7% among films, against a bar of 2% and 22% for predicting no change", "least_change_taken_as_resolved": "4%"}, "mean coordination number": {"bar": "missed, with an error in a change of 13% (15% among films), against a bar of 10% and 69% for predicting no change", "least_change_taken_as_resolved": "17%"}}}, "caution": "Some of these results are doubtful; see the notes after them.", "atoms_in_the_cell": {"Al": 3, "B": 6, "Ba": 2, "N": 13, "O": 48, "Si": 26}, "density_g_per_cm3": 2.664, "youngs_modulus_gpa": 80.398, "mean_coordination": 4.054, "mean_bond_length_angstrom": 1.79, "formation_energy_ev_per_atom": -2.489, "static_dielectric_constant": 5.86, "refractive_index": 1.616, "tauc_gap_ev": 5.366, "bulk_modulus_gpa": 48.695, "shear_modulus_gpa": 32.82, "electronic_dielectric_constant": 2.567, "hse06_gap_between_levels_at_gamma_ev": 3.98, "failures": [], "structure_from_the_learned_potential": {"cubic_cell_side_angstrom": 10.955, "positions_angstrom": {"Al": [[4.165, 4.657, 4.403], [3.481, 5.95, 9.585], [7.405, 9.959, 4.643]], "B": [[2.492, 7.973, 0.387], [7.418, 1.922, 4.984], [5.959, 1.835, 9.01], [9.441, 0.92, 4.035], [1.83, 4.102, 8.909], [4.766, 1.106, 1.636]], "Ba": [[6.726, 7.62, 7.375], [1.56, 2.424, 1.937]], "N": [[10.248, 7.429, 3.482], [4.004, 0.332, 6.302], [6.113, 10.005, 5.911], [5.652, 3.194, 8.39], [9.464, 7.291, 7.416], [6.007, 0.601, 8.392], [1.373, 3.255, 9.793], [6.389, 1.89, 5.969], [8.126, 0.728, 4.519], [0.612, 6.057, 5.829], [3.43, 5.948, 5.525], [2.703, 7.589, 9.977], [2.38, 5.071, 8.167]], "O": [[5.162, 5.884, 8.994], [9.881, 10.055, 7.087], [5.831, 4.842, 3.827], [2.024, 7.58, 3.973], [8.081, 7.219, 2.464], [3.462, 0.61, 1.647], [8.845, 2.723, 9.225], [6.588, 4.615, 6.317], [0.388, 8.777, 5.507], [7.845, 3.172, 4.476], [8.254, 5.789, 4.745], [10.012, 4.823, 10.248], [1.097, 4.91, 1.235], [5.809, 0.261, 1.439], [3.442, 5.042, 0.131], [10.253, 6.753, 0.838], [9.826, 1.871, 3.058], [3.792, 8.581, 5.783], [8.199, 8.401, 5.033], [0.426, 8.695, 8.86], [10.048, 2.147, 0.566], [9.292, 9.104, 1.017], [6.7, 9.352, 3.168], [2.425, 1.449, 8.181], [4.976, 2.458, 1.646], [6.235, 1.857, 10.39], [4.288, 10.015, 3.734], [4.304, 10.359, 10.459], [4.276, 3.465, 5.72], [6.167, 4.332, 10.933], [7.664, 5.074, 8.945], [2.164, 9.303, 0.714], [1.306, 0.097, 6.321], [2.536, 7.101, 1.446], [10.478, 0.14, 4.515], [8.836, 8.939, 9.264], [9.931, 4.597, 7.614], [1.921, 0.781, 10.706], [2.664, 9.855, 8.291], [7.601, 2.692, 1.556], [8.697, 0.288, 10.481], [3.131, 4.726, 2.843], [2.211, 7.466, 7.381], [4.691, 7.462, 3.615], [9.693, 4.28, 1.898], [6.891, 9.373, 10.752], [10.865, 1.057, 9.199], [4.91, 8.762, 1.373]], "Si": [[6.253, 2.873, 0.661], [1.417, 1.648, 9.402], [2.666, 5.48, 1.464], [2.016, 8.422, 8.655], [9.165, 2.738, 1.834], [2.217, 5.988, 6.705], [8.479, 9.665, 10.655], [7.108, 4.605, 4.754], [6.107, 4.587, 9.303], [5.205, 8.873, 2.96], [2.638, 0.156, 7.244], [3.473, 7.409, 4.702], [9.956, 8.741, 8.095], [5.605, 3.292, 6.631], [0.561, 7.449, 4.626], [10.273, 6.01, 6.914], [10.939, 10.281, 5.858], [8.595, 7.213, 4.033], [2.949, 10.646, 0.336], [9.59, 1.542, 10.056], [9.096, 4.315, 9.02], [5.559, 9.933, 0.45], [5.736, 0.499, 6.787], [4.487, 9.983, 5.355], [10.513, 5.172, 0.787], [9.531, 7.726, 1.882]]}}, "structure_relaxed_by_dft": {"cubic_cell_side_angstrom": 10.94, "positions_angstrom": {"Al": [[4.199, 4.679, 4.355], [3.475, 5.923, 9.518], [7.382, 9.923, 4.643]], "B": [[2.507, 7.954, 0.366], [7.4, 1.9, 4.968], [5.915, 1.814, 8.992], [9.412, 0.907, 4.035], [1.783, 4.088, 8.822], [4.767, 1.111, 1.66]], "Ba": [[6.716, 7.687, 7.484], [1.573, 2.391, 2.241]], "N": [[10.21, 7.48, 3.505], [3.967, 0.367, 6.251], [6.074, 9.99, 5.899], [5.634, 3.18, 8.361], [9.444, 7.277, 7.406], [5.943, 0.581, 8.381], [1.258, 3.281, 9.699], [6.376, 1.883, 5.959], [8.097, 0.705, 4.503], [0.601, 6.062, 5.797], [3.424, 5.951, 5.476], [2.731, 7.582, 9.938], [2.393, 5.046, 8.105]], "O": [[5.161, 5.873, 8.947], [9.838, 10.031, 7.067], [5.874, 4.876, 3.815], [2.005, 7.576, 3.916], [8.071, 7.149, 2.465], [3.458, 0.616, 1.697], [8.846, 2.709, 9.23], [6.585, 4.605, 6.306], [0.452, 8.796, 5.512], [7.847, 3.155, 4.476], [8.318, 5.748, 4.765], [9.962, 4.839, 10.257], [1.117, 4.823, 1.231], [5.806, 0.26, 1.448], [3.434, 4.998, 0.067], [10.305, 6.737, 0.885], [9.802, 1.864, 3.07], [3.716, 8.607, 5.723], [8.125, 8.351, 5.058], [0.448, 8.698, 8.827], [10.065, 2.151, 0.585], [9.255, 9.072, 1.029], [6.712, 9.321, 3.149], [2.47, 1.428, 8.256], [4.98, 2.466, 1.669], [6.194, 1.85, 10.373], [4.302, 10.017, 3.693], [4.27, 10.392, 10.456], [4.279, 3.469, 5.659], [6.164, 4.328, 10.901], [7.657, 5.057, 8.912], [2.16, 9.286, 0.706], [1.273, 0.157, 6.371], [2.542, 7.054, 1.407], [10.461, 0.145, 4.523], [8.84, 8.936, 9.262], [9.923, 4.582, 7.601], [1.901, 0.851, 10.779], [2.706, 9.825, 8.245], [7.598, 2.679, 1.538], [8.678, 0.295, 10.506], [3.161, 4.7, 2.809], [2.23, 7.441, 7.355], [4.681, 7.458, 3.59], [9.684, 4.281, 1.928], [6.867, 9.369, 10.704], [10.859, 1.007, 9.21], [4.909, 8.747, 1.344]], "Si": [[6.243, 2.873, 0.657], [1.404, 1.661, 9.432], [2.679, 5.432, 1.414], [2.036, 8.408, 8.622], [9.16, 2.739, 1.838], [2.217, 5.976, 6.66], [8.462, 9.653, 10.652], [7.136, 4.599, 4.755], [6.102, 4.575, 9.269], [5.213, 8.857, 2.928], [2.643, 0.179, 7.253], [3.447, 7.412, 4.656], [9.951, 8.722, 8.084], [5.591, 3.288, 6.607], [0.56, 7.463, 4.618], [10.24, 5.993, 6.878], [10.927, 10.282, 5.871], [8.572, 7.191, 4.044], [2.922, 10.661, 0.374], [9.594, 1.531, 10.067], [9.092, 4.302, 9.01], [5.54, 9.939, 0.428], [5.708, 0.5, 6.773], [4.457, 9.988, 5.322], [10.517, 5.146, 0.801], [9.519, 7.698, 1.896]]}}, "notes_on_the_results": {"known_limit": "Over the 6 cells of amorphous Si₆₈B₁₇Al₉Ba₆ oxynitride with 21% N, 7 of the 38 B atoms have only two neighbours. The learned potential's fast quench often leaves such atoms, so boron's coordination here, and the properties that depend on it, needn't be a real glass's."}, "run_times": ["melt and quench on the learned potential PET-MAD-S 1.6, 6 runs (98 to 100 atoms): 7,029 to 7,538 s each on 4 vCPUs (AMD EPYC).", "r²SCAN+rVV10 relaxation in VASP, 6 runs (98 to 100 atoms): 407 to 1,077 s each on 16 vCPUs (AMD EPYC, Intel Xeon).", "r²SCAN response to a field in VASP, 4 runs (98 to 100 atoms): 693 to 2,227 s each on 16 vCPUs (AMD EPYC, Intel Xeon).", "r²SCAN+rVV10 force constants in VASP, 4 runs (98 to 100 atoms): 488 to 775 s each on 16 vCPUs (AMD EPYC, Intel Xeon).", "r²SCAN+rVV10 elastic constants in VASP, 6 runs (98 to 100 atoms): 681 to 1,216 s each on 16 vCPUs (AMD EPYC, Intel Xeon).", "HSE06 levels in VASP, 4 runs (98 to 100 atoms): 125 to 272 s each on 16 vCPUs (AMD EPYC).", "r²SCAN optical spectrum in VASP, 4 runs (98 to 100 atoms): 367 to 749 s each on 16 vCPUs (AMD EPYC, Intel Xeon).", "r²SCAN response to a field in VASP (again, by damped steps, as the Born charges had missed their sum rule) (100 atoms): 2,161 s on 16 vCPUs (AMD EPYC)."]}